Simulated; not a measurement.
{"formula": "YNiRhGa2", "space_group": "I-4m2", "property": "electric field gradients and quadrupole couplings", "method": {"name": "r²SCAN", "program": "our DFT code", "known_error": "In our tests on 74 crystals, 83 quadrupole couplings of various elements lay typically 10% from the measured ones, and within 25% four times in five, though small ones can be far off."}, "notes": ["The gradients are for atoms at rest. Vzz is the tensor's principal value of largest size. A coupling is the size of eQVzz/h, for the isotope's tabulated quadrupole moment Q (Stone, IAEA, INDC(NDS)-0833, 2021).", "The gradient at Ni is less sure than the known error says. In our repeats of gradients over 0.3 × 10²¹ V/m² that passed our other checks, our DFT code's and VASP's sizes differed by over a quarter at 17 of 48 sites of Ni and 12 of 44 of Ir, against 4% of all others."], "caution": "Some of these results are doubtful; see the notes after them.", "values": {"sites": {"Y": {"Vzz_1e21_V_per_m2": -3.99, "asymmetry": 0.0}, "Ni": {"Vzz_1e21_V_per_m2": -0.29, "asymmetry": 0.0, "isotope": "61Ni", "quadrupole_coupling_size_MHz": 1.14, "highest_NQR_line_MHz": 0.572}, "Rh": {"Vzz_1e21_V_per_m2": -2.04, "asymmetry": 0.0}, "Ga": {"Vzz_1e21_V_per_m2": -2.78, "asymmetry": 0.0, "Vzz_axis": "at right angles to c", "isotope": "69Ga", "quadrupole_coupling_size_MHz": 11.5, "highest_NQR_line_MHz": 5.76}}}, "structure": {"cell": {"a": 4.044, "c": 10.298}, "sites": [["Y", "2a", 0, 0, 0], ["Ni", "2c", 0, 0.5, 0.25], ["Rh", "2d", 0, 0.5, 0.75], ["Ga", "4e", 0, 0, 0.3768]], "relaxed_in": "r²SCAN", "starting_structure": "a calculated one from the Alexandria database"}, "ground_state": {"method": "r²SCAN", "program": "our DFT code", "energy_above_hull_meV_per_atom": 39, "magnetic_order": "none"}, "notes_on_the_results": {"notes": ["Among the atoms of Ga, Vzz lies along 2 different directions.", "By Löwdin's projections, Ga's p orbital along the axis of Vzz holds 0.85 electrons, and the two across it 0.84 each on average. These counts move charge from anions to cations, so they compare only between sites with like neighbours, and to about 0.03 electron. In our tests an imbalance of under 0.2 electron followed the gradient poorly.", "At Y, Ni and Rh, a coarser mesh of k-points may change the gradient by up to a quarter, or by 0.04 × 10²¹ V/m² where it is small.", "The remaining notes are on the crystal's structure and ground state.", "Another structure of this formula, one built by analogy with a form of LaNiRhGa₂, in space group P4/nmm, lies 36 meV per atom below the crystal."]}, "run_times": {"this_property": ["Our DFT code, r²SCAN single point with electric field gradients, 2 runs (5 atoms): 36 s (2,304 k-points) and 64 s (4,608 k-points) on 4 vCPUs (Intel Xeon).", "Our DFT code, r²SCAN single point (5 atoms, 1,125 k-points): 31 s on 4 vCPUs (Intel Xeon).", "Together these used 8.7 vCPU-minutes."]}}